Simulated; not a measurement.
{"formula": "SmCoSi2", "space_group": "Cmcm", "property": "electric field gradients and quadrupole couplings", "method": {"name": "r²SCAN", "program": "our DFT code", "known_error": "In our tests on 74 crystals, 83 quadrupole couplings of various elements lay typically 10% from the measured ones, and within 25% four times in five, though small ones can be far off."}, "notes": ["The gradients are for atoms at rest. Vzz is the tensor's principal value of largest size. A coupling is the size of eQVzz/h, for the isotope's tabulated quadrupole moment Q (Stone, IAEA, INDC(NDS)-0833, 2021). A site's number counts its element's sites in the structure's order.", "In our tests on five metals of lanthanides with 4f in the core, each relaxed in both codes, our DFT code's and VASP's gradients at atoms other than the lanthanide and Pt differed by up to a quarter, and small ones and their asymmetries by more.", "Any hyperfine field from the 4f moments of Sm is left out.", "The remaining notes are on the crystal's structure and ground state.", "A real form can lie above another if it is made at high pressure or temperature. DFT can also misrank two forms, as r²SCAN puts rutile above anatase, and hcp Co above bcc.", "Sm is calculated as trivalent, with its 4f electrons held in the core, so their moment and levels are left out. Its PAW file is pslibrary's, regenerated with an added f projector that was set by agreement with VASP.", "r²SCAN puts the magnetic metals Cr, Fe and Co too low in energy beside many of their compounds, so one that has been made can seem unstable, most of all where that element is among its competing phases."], "caution": "Some of these results are doubtful; see the notes after them.", "structure": {"cell": {"a": 4.096, "b": 16.216, "c": 4.013}, "sites": [["Sm", "4c", 0, 0.1077, 0.25], ["Co", "4c", 0, 0.319, 0.25], ["Si", "4c", 0, 0.4565, 0.25], ["Si", "4c", 0, 0.75, 0.25]], "relaxed_in": "r²SCAN", "starting_structure": "a calculated one from the Materials Project"}, "values": {"sites": {"Sm": {"Vzz_1e21_V_per_m2": null}, "Co": {"Vzz_1e21_V_per_m2": -0.6, "asymmetry": 0.55, "Vzz_axis": "along c", "isotope": "59Co", "quadrupole_coupling_size_MHz": 6.13, "highest_NQR_line_MHz": 1.27}, "Si1": {"Vzz_1e21_V_per_m2": 2.73, "asymmetry": 0.46}, "Si2": {"Vzz_1e21_V_per_m2": -2.24, "asymmetry": 0.53}}}, "ground_state": {"method": "r²SCAN", "program": "our DFT code", "energy_above_hull_meV_per_atom": 15, "magnetic_order_without_4f_moments": "none"}, "notes_on_the_results": {"notes": ["In 10²¹ V/m², Vzz comes out as +5.16 (asymmetry 0.39) at Sm. That isn't given as a value, since the 4f electrons are frozen as a round shell, which leaves out their own gradient.", "At Co, a coarser mesh of k-points changes the gradient by 5%.", "By Löwdin's projections, Co's d orbitals hold 8.06 electrons, and dxy + dx²−y² − (dxz + dyz)/2 − dz² is −0.01, with z along the axis of Vzz. These counts move charge from anions to cations, so they compare only between sites with like neighbours, and to about 0.03 electron. A positive imbalance makes Vzz more positive, but uneven p orbitals, which aren't counted, often outweigh it.", "At Si1 and Si2, a coarser mesh of k-points may change the gradient by up to a quarter, or by 0.04 × 10²¹ V/m² where it is small.", "The remaining notes are on the crystal's structure and ground state.", "The crystal lies 15 meV per atom above another structure of this formula, one from our own calculations in space group Pmmn."]}, "run_times": {"this_property": ["Our DFT code, r²SCAN single point with electric field gradients, 2 runs (8 atoms): 10 s (1,440 k-points) and 15 s (2,940 k-points) on 16 vCPUs (AMD EPYC).", "Our DFT code, r²SCAN single point (8 atoms, 630 k-points): 29 s on 4 vCPUs (AMD EPYC).", "Together these used 8.6 vCPU-minutes."]}}